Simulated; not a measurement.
{"formula": "FeCO3", "space_group": "C2/c", "property": "the formation energy and the cohesive energy", "method": {"name": "the RPA on formation and cohesion, starting from the crystal as relaxed in r²SCAN+U (U = 2.5 eV on Fe)", "program": "VASP 6.6.1", "as_run": ["VASP calculated the energy by the RPA, with exact exchange, on r²SCAN's orbitals, for the structure that r²SCAN+U relaxed, and moved no atom."], "by_quantity": ["formation energy: RPA; from ferromagnetic bcc Fe and O₂ molecules", "cohesive energy: RPA"], "in_general": "Exact exchange plus correlation in the random-phase approximation (RPA), on r²SCAN's orbitals, for the relaxed crystal, its elements and most free atoms, without vibrations. It takes metals and magnets. In our tests it missed 41 measured formation enthalpies by 0.05 eV per atom on average, and r²SCAN by 0.07. Twelve light insulators' cohesive energies were 0.1 to 0.4 eV per atom below the measurements in Goldzak et al. (2022). VASP gives the exchange and correlation energies. In a second check, our DFT code repeats them for the crystal and most elements, but no free atom. Our own scripts combine and extrapolate runs with several cutoffs, k-meshes, boxes and frozen cores.", "caveats": ["In our tests on six magnetic compounds with O, S or F and no f element, VASP's RPA missed the measured formation enthalpies by 0.05 eV per atom on average (r²SCAN by 0.08), and bound NiO 0.12 too weakly.", "The error is judged from the changes with the k-mesh and from tests against a second program. The cohesive energy's error also has an allowance for the free atoms, which is largest, and partly a guess, for an open d shell. Both errors leave out the RPA's own error.", "The RPA's orbitals, r²SCAN's and not PBEsol's, were chosen here partly because they matched measured energies and volumes slightly better, in tests that may have included this crystal."]}, "notes": ["VASP calculated the energy by the RPA, with exact exchange, on r²SCAN's orbitals, for the structure that r²SCAN+U relaxed, and moved no atom.", "In our tests on six magnetic compounds with O, S or F and no f element, VASP's RPA missed the measured formation enthalpies by 0.05 eV per atom on average (r²SCAN by 0.08), and bound NiO 0.12 too weakly. Our DFT code's RPA bound NiO and MnO 0.03 and 0.09 more weakly than VASP's did, so a formation energy's error allows 0.03 eV for each μB.", "The error is judged from the changes with the k-mesh and from tests against a second program. The cohesive energy's error also has an allowance for the free atoms, which is largest, and partly a guess, for an open d shell. Both errors leave out the RPA's own error. The calculations went as far as 24 k-points for FeCO₃, with reduced cutoffs on the finest mesh."], "structure": {"cell": {"a": 8.231, "b": 4.65, "c": 5.779, "beta": 117.69}, "sites": [["Fe", "4c", 0.25, 0.25, 0], ["C", "4e", 0, 0.2483, 0.25], ["O", "4e", 0, 0.5238, 0.25], ["O", "8f", 0.1359, 0.1091, 0.252]], "relaxed_in": "r²SCAN+U (U = 2.5 eV on Fe)", "starting_structure": "a measured one from the Crystallography Open Database"}, "values": {"formation_energy_by_the_RPA_in_eV_per_atom": "-1.5 (from ferromagnetic bcc Fe and O₂ molecules)", "cohesive_energy_by_the_RPA_in_eV_per_atom": 5.24}, "notes_on_the_results": {"notes": ["Formation energy by the RPA: −1.50 ± 0.04 eV per atom, from ferromagnetic bcc Fe (space group Im-3m), graphite (space group P6_3/mmc) and O₂ molecules, whose energies were found beforehand. r²SCAN makes the moments of metallic Fe too large, so the magnetic part of its energy is the RPA's on PBEsol's orbitals, which in VASP raises the metal's energy by 0.03 eV for each Fe atom. Solid Fe and C are as r²SCAN+rVV10 relaxed them.", "r²SCAN+U itself gives a formation energy of −1.610 eV per atom, from Fe's fitted energy and O₂'s fitted energy.", "Cohesive energy by the RPA: 5.24 ± 0.13 eV per atom, from free atoms, without zero-point motion. For comparison, it gives 4.2 ± 0.6 for ferromagnetic bcc Fe, 7.10 for graphite and 2.46 for O₂ molecules, in eV per atom.", "On the same structure as the RPA, exact exchange alone gives 3.5 eV per atom.", "FeCO₃ was run with spin, in the magnetic order that it was relaxed in, and r²SCAN's orbitals give it up to 3.6 μB on an atom."], "on_the_method": {"uncertainty_of_the_calculation": {"formation energy": "0.04 eV per atom", "cohesive energy": "0.13 eV per atom"}}}, "run_times": {"this_calculation": ["Choice of k-meshes: 2 s on 4 vCPUs (AMD EPYC).", "VASP, r²SCAN ground state, 2 runs (20 atoms, spin-polarised): 3.2 min (4 k-points) and 67 min (6×6×6 k-mesh) on 16 vCPUs (AMD EPYC).", "VASP, RPA@r²SCAN total energy with its ground state (20 atoms, 4 k-points, 540 eV cutoff, all bands, 360 eV response cutoff, spin-polarised): 4.5 h on 32 vCPUs (AMD EPYC).", "VASP, RPA@r²SCAN total energy at reduced cutoffs with its ground state (20 atoms, 4 k-points, 400 eV cutoff, bands to 220 eV, 150 eV response cutoff, spin-polarised): 17 min on 16 vCPUs (AMD EPYC).", "VASP, RPA@r²SCAN total energy at reduced cutoffs with its ground state, 2 runs (20 atoms, 400 eV cutoff, bands to 220 eV, 150 eV response cutoff, spin-polarised): 27 min (12 k-points) and 78 min (24 k-points) on 32 vCPUs (AMD EPYC).", "Together these used 222 vCPU-hours."]}}